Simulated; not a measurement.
{"property": "capture of carriers at a defect's level", "host": "monoclinic ZrO₂", "formula": "ZrO2", "space_group": "P2_1/c", "defect": "a vacancy of Zr", "symbol": "v_Zr", "level": "(0/-1)", "series": ["Capture at the levels of v_Zr in monoclinic ZrO₂", "Capture at the (0/-1) level of v_Zr in monoclinic ZrO₂, alone and with a neighbouring defect", "Capture at the (0/-1) level of defects on a site of Zr in monoclinic ZrO₂", "Capture at the (0/-1) level of a vacancy on a cation's site, in several hosts"], "method": "Every value is calculated by DFT, and not measured, in our plane-wave PAW DFT code. Each is under its method's name: the screened hybrid HSE06; DD-r²SCAN, which is r²SCAN with a share of 1/ε∞ = 0.206 of unscreened exact exchange; the middle-range hybrid HISS; or plain r²SCAN, whose gap is too narrow. The cell has 144 sites, on r²SCAN's lattice, with one mean-value k-point and smooth cutoffs centred on 510 eV (HSE06 and HISS) and 540 eV (DD-r²SCAN and r²SCAN). Each charge's start came from a search of many sites, shapes and spins in r²SCAN and HSE06, on an earlier build. HSE06 relaxed those starts. To find two states that a downhill path joins, one charge's structure is then given the other charge and relaxed. Each method relaxed both states at those spins, and followed each along the line through the minima, with closed shells kept unpolarised. Lower electronic states were searched for at both minima's structures, and not at the other points. The points take a looser SCF tolerance than the default, which moved a test's energy by under 0.2 meV. Where the carrier leaves its orbital on the defect, the difference of the two curves is extended as a straight line. Levels have Kumagai and Oba's correction (Phys. Rev. B 89, 195205), and count from that method's own band edges. The ions beyond the cell are added, as a second vibration that a point charge displaces, to the relaxation energies, Huang–Rhys factors, light, barriers and cross-sections. Cross-sections follow Alkauskas, Yan and Van de Walle (Phys. Rev. B 90, 075202), on each method's anharmonic curves. All take HSE06's electron–phonon coupling with the bands within 26 meV of the edge, uncorrected for the cell's charge, and a point charge's Sommerfeld factor at HSE06's harmonic mean mass. That analysis is by our own code. There is no spin–orbit coupling, dispersion term, vibrational entropy or narrowing of the gap by vibrations.", "lab_check": {"result": "This kind missed most of the marks that were set before it was compared with measurements. Only its levels passed. The figures are HSE06's, mostly for Si, Ge and GaN, and no gate oxide or silicon nitride was checked.", "levels": "Passed in HSE06 and DD-r²SCAN, and missed in the other two. 55 of 57 were found, and missed by 0.13 eV on average (10% of the gap), and by up to 0.67. DD-r²SCAN's missed by 0.13, HISS's by 0.18 and r²SCAN's by 0.28. Differences within a host missed by 0.14 eV, which is 90% of their mean size, though those over 0.2 eV had the right sign in 93% of pairs. The only three in oxides (Ga₂O₃ and ZnO) were all about 0.4 eV too shallow (34 to 71% of their depth). HSE06's gaps of GaN and AlN are 8% too narrow, and the other hybrids' 5 to 16% too wide. Oxides' gaps may be further off.", "relaxation_energies": "Missed. 20 were too large by 0.17 eV on average (53% of the measured mean), as an offset and not a factor, and the other hybrids' were larger still. In GaN about 0.07 eV of that comes from how the measured ones are defined. Changes within a host were good to 28%, and those over 0.1 eV had the right sign in 96% of pairs. Ten phonon energies were 37% too low, largely as they leave out the ions beyond the cell.", "light": "Missed. All 16 energies were too low, by 0.45 eV on average (17%; DD-r²SCAN's missed by 12% and HISS's by 11%) and by up to 1.3 in ZnO, though changes over 0.2 eV within a host all had the right sign. Ten widths in GaN were within 11% on average, but their order was unreliable.", "cross_sections": "Missed badly. 30 of 44 got a value. The 16 that release under three times their relaxation energy were off by a median factor of 10, and by up to 10⁵. The other 14 were off by a median factor of about 6,000, and by up to 10¹⁰ or more, nearly all too low, as were all 7 at attractive centres.", "barriers": "Missed. The cross-sections' own had a value for only 11, which missed by 0.02 eV on average, or as much as their size. Of the 16 classical barriers on the curves, 8 were under 0.1 eV, and the rest were 0.12 to 2.3 eV. So a high barrier or a small cross-section here doesn't show that the real capture is slow."}, "known_error": "A random sample, of 69 levels of 25 defects, was repeated in HSE06 in a cell about twice as large, at one k-point. In gaps over 2 eV the levels moved by 0.3% of the gap on average, the relaxation energies by 1.5% of their mean and the barriers by 5% of theirs. In narrower gaps those were 1.3%, 7% and 27%, the last mostly in a few cases. Cross-sections typically moved under twofold, but at worst by over 10⁵ (in Ge). By the later, fuller set of those repeats, about one in nine distances between the minima, and one in seven Huang–Rhys factors, moved by 10% or more. Searching 26 crossings in all coordinates changed their barriers by about 20% of their mean, and lowered 5 by over 0.1 eV. In a small cell, VASP's HSE06 repeated 172 sums of the two relaxation energies to 0.3% of their mean in the wider gaps, and to 0.5% in the narrower. In one more it ended in another electronic state, and was 55% higher. A barrier that rests on an extended curve is rough. Searching 61 defects again, with three times the random moves, found a lower state at 7 of their 183 stable charges (4%).", "definitions": "Q is the mass-weighted distance along the straight line from the higher charge's minimum (x = 0) to the lower's (x = 1). A charge's relaxation energy is its energy at the other's structure above its own minimum. Its phonon energy is from the cell's curvature along Q about that minimum, and its Huang–Rhys factor counts the phonons in its relaxation. A barrier on the curves is the least classical energy at which the two states meet, with the carrier at its band's edge. Tunnelling or a crossing off the line can make a real activation energy far lower, and a repulsive centre's field adds to it. Marcus's is (released − λ)²/4λ, for the mean relaxation energy λ, where the two are within twofold. A capture is inverted if it releases more than the final charge's relaxation energy. Light's energies are vertical ones, between the level and that band's edge. They're given where they lie in the gap and both charges keep the carrier on the defect, and don't show that it glows. A width is at half height, for a Gaussian. It takes one vibration along the line for all those in the cell, and so is narrower than they would give wherever soft and stiff ones both take part. A cross-section is for direct capture by many phonons alone, into one final structure, and is the coefficient over √(3kT/m), with the density-of-states mass. It leaves out capture through excited or hydrogen-like states, other vibrations, Auger capture and light, so a real one can be far larger. The carrier is taken to be in its band, though many oxides trap holes by themselves. A host's atom between the sites, with an empty site beside it, has sometimes just swung aside by about 1 Å, with its bonds whole. A small v is a vacancy.", "notes_with_values_in_HSE06_unless_they_name_another_method": ["In this host HSE06 traps a hole with no defect, about 0.18 eV from its band's edge. So a defect binds one only by as much as its level is deeper than that.", "Some of these results are doubtful; see the notes after them."], "band_gap_eV": {"HSE06": 5.29, "DD-r²SCAN": 6.01, "HISS": 6.14, "r²SCAN": 4.15}, "level_above_valence_band_eV": {"HSE06": 1.99, "DD-r²SCAN": 2.19, "HISS": 2.5, "r²SCAN": 1.12}, "distance_between_the_minima_u½Å": {"HSE06": 5.1, "DD-r²SCAN": 5.08, "HISS": 5.1, "r²SCAN": 5.18}, "longest_move_of_an_atom_Å": {"HSE06": 0.81, "DD-r²SCAN": 0.82, "HISS": 0.83, "r²SCAN": 0.77}, "part_of_each_relaxation_energy_from_ions_beyond_the_cell_eV": 0.27, "states": [{"charge": 0, "net_spin_μB": 0, "structure_in_HSE06": "One O lies between the sites, with 2 O at 1.40 to 1.42 Å and 1 Zr at 2.68 Å. A 3-fold site of O is empty, 1.69 Å from the O. A 7-fold site of Zr is empty, 1.03 Å from the O. The two empty sites are 2.07 Å apart.", "relaxation_energy_eV": {"HSE06": 2.35, "DD-r²SCAN": 2.46, "HISS": 2.85, "r²SCAN": 1.58}, "phonon_energy_meV": {"HSE06": 69, "DD-r²SCAN": 70, "HISS": 80, "r²SCAN": 54}, "Huang_Rhys_factor": {"HSE06": 33.0, "DD-r²SCAN": 34.0, "HISS": 35.0, "r²SCAN": 27.0}}, {"charge": -1, "net_spin_μB": 1, "structure_in_HSE06": "One O lies between the sites, with 1 O at 1.30 Å and 1 Zr at 2.76 Å. A 3-fold site of O is empty, 1.32 Å from the O. A 7-fold site of Zr is empty, 1.40 Å from the O. The two empty sites are 2.07 Å apart.", "relaxation_is_a_rough_one_from_an_extended_curve_in": "HSE06, DD-r²SCAN, HISS and r²SCAN", "relaxation_energy_eV": {"HSE06": 4.19, "DD-r²SCAN": 4.38, "HISS": 4.85, "r²SCAN": 3.63}, "phonon_energy_meV": {"HSE06": 31, "DD-r²SCAN": 31, "HISS": 33, "r²SCAN": 28}, "Huang_Rhys_factor": {"HSE06": 130.0, "DD-r²SCAN": 130.0, "HISS": 140.0, "r²SCAN": 120.0}}], "electron_capture": {"reaction": "v_Zr(0) + e⁻ → v_Zr(-1)", "centre": "neutral", "energy_released_eV": {"HSE06": 3.3, "DD-r²SCAN": 3.82, "HISS": 3.63, "r²SCAN": 3.03}, "barrier_rests_on_an_extended_curve_in": "HSE06, DD-r²SCAN, HISS and r²SCAN", "barrier_on_the_curves_eV": {"HSE06": 0.08, "DD-r²SCAN": 0.03, "HISS": 0.13, "r²SCAN": 0.04}, "Marcus's_barrier_eV": {"HSE06": 0.0, "DD-r²SCAN": 0.01, "HISS": 0.0}, "no_cross_section": "No usable electron–phonon coupling was obtained."}, "hole_capture": {"reaction": "v_Zr(-1) + h⁺ → v_Zr(0)", "centre": "attractive", "energy_released_eV": {"HSE06": 1.99, "DD-r²SCAN": 2.19, "HISS": 2.5, "r²SCAN": 1.12}, "barrier_on_the_curves_eV": {"HSE06": 0.06, "DD-r²SCAN": 0.03, "HISS": 0.05, "r²SCAN": 0.11}, "Marcus's_barrier_eV": {"HSE06": 0.12, "DD-r²SCAN": 0.11, "HISS": 0.12}, "no_cross_section": "No usable electron–phonon coupling was obtained."}, "agreement_between_methods": {"the_level_lies": {"in the gap's lower half": "HSE06, DD-r²SCAN, HISS and r²SCAN"}, "the_lower_barrier_on_the_curves_is": {"neither, within 0.05 eV or both too high": "HSE06 and DD-r²SCAN", "the hole's": "HISS", "the electron's": "r²SCAN"}, "the_electron's_capture_is": {"not inverted": "HSE06, DD-r²SCAN, HISS and r²SCAN"}, "the_hole's_capture_is": {"not inverted": "HSE06, DD-r²SCAN, HISS and r²SCAN"}, "range_of_λ_among_the_hybrids_as_percent_of_its_mean": 17}, "atoms_in_HSE06": {"orbital_that_takes_the_carrier": "By Löwdin's projections at x = 0.43 and one k-point, which can make like atoms differ, it has 43% on O1 (mostly p), 29% on O3 (mostly p) and 14% on O2 (mostly p), and 1% on the half of the atoms that is furthest from the defect.", "bonds_and_near_distances_that_change_most_Å_from_0_to_-1": ["O1–O3 1.421 → 2.570", "O3–O2 2.293 → 2.913", "O7–O3 4.046 → 4.405", "Zr4–O3 2.240 → 1.967", "O5–O3 4.363 → 4.627", "Zr1–O3 2.134 → 1.919", "Zr1–O12 2.169 → 2.314", "Zr4–O14 2.169 → 2.294", "O4–Zr1 2.059 → 2.175"], "columns": "atom | place at x = 0, in Å from the defect's middle | move to x = 1, in Å | moments at x = 0 and 1, in μB | Bader charges likewise", "nearest_atoms": ["O1 | -0.03 -0.62 -0.11 | -0.46 0.33 0.58 | 0.00 0.60 | -0.07 -0.25", "O2 | -0.37 -1.68 0.74 | -0.10 0.15 0.12 | 0.00 0.32 | -0.70 -0.55", "O3 | -0.04 -1.08 -1.45 | 0.16 0.14 -0.49 | 0.00 0.02 | -0.71 -1.25", "O4 | -2.85 1.31 -0.90 | 0.01 -0.01 0.03 | 0.00 0.00 | -1.41 -1.42", "Zr1 | -1.65 0.15 -2.10 | 0.14 -0.09 0.03 | 0.00 0.00 | 2.69 2.69", "Zr2 | -2.13 2.55 0.75 | 0.01 -0.03 -0.01 | 0.00 0.00 | 2.70 2.70", "O5 | 1.66 1.37 1.73 | 0.01 0.01 0.02 | 0.00 0.00 | -1.31 -1.31", "O6 | 2.61 -1.50 -0.98 | 0.04 0.01 0.02 | 0.00 0.00 | -1.33 -1.34", "O7 | 2.11 -1.41 1.97 | -0.02 0.01 0.01 | 0.00 0.00 | -1.33 -1.33", "O8 | 2.13 1.45 -1.10 | 0.00 0.01 0.00 | 0.00 0.00 | -1.32 -1.32", "O9 | -1.23 1.61 2.39 | -0.03 0.06 0.08 | 0.00 0.01 | -1.35 -1.34", "O10 | -0.38 1.60 -2.64 | -0.04 0.11 0.00 | 0.00 0.00 | -1.35 -1.36", "O11 | -0.32 3.41 0.85 | 0.02 -0.04 -0.02 | 0.00 0.00 | -1.35 -1.35", "Zr3 | -2.12 -2.91 0.56 | -0.03 -0.02 0.01 | 0.00 0.01 | 2.71 2.70", "Zr4 | 1.43 -2.46 -2.43 | -0.08 0.07 -0.01 | 0.00 0.00 | 2.73 2.71", "O12 | -2.74 1.24 -3.62 | 0.00 0.00 -0.01 | 0.00 0.00 | -1.39 -1.40", "O13 | 0.47 -1.58 -4.14 | 0.13 -0.22 -0.30 | 0.00 0.00 | -1.35 -1.34", "O14 | 2.42 -3.95 -3.65 | 0.02 -0.04 -0.02 | 0.00 0.00 | -1.39 -1.39"]}, "curves_in_HSE06": {"columns": "x | Q in u½Å | the cell's energy in eV above its own minimum, of v_Zr(0) | of v_Zr(-1). Brackets mark a point that the curve leaves out, as one charge's electrons are changing their state there or before it, and a dash one that wasn't obtained.", "points": ["-0.32 | -1.64 | 2.651 | –", "-0.25 | -1.30 | 1.442 | –", "-0.18 | -0.92 | 0.623 | –", "-0.13 | -0.67 | 0.301 | (3.693)", "0.00 | 0.00 | 0.000 | (3.344)", "0.14 | 0.73 | 0.197 | 2.705", "0.29 | 1.46 | 0.570 | 1.697", "0.43 | 2.18 | 0.948 | 1.011", "0.57 | 2.91 | 1.287 | 0.558", "0.71 | 3.64 | 1.586 | 0.249", "0.86 | 4.37 | 1.852 | 0.063", "1.00 | 5.10 | 2.076 | 0.000", "1.21 | 6.18 | 2.434 | 0.139", "1.44 | 7.35 | 2.982 | 0.595", "1.68 | 8.57 | (3.813) | 1.393", "1.94 | 9.88 | (4.981) | 2.585"]}, "repeats": {"HSE06_in_72_sites_at_one_k_point": {"note": "A relaxation energy is a rough one, from an extended curve.", "level_above_valence_band_eV": 1.98, "distance_u½Å": 5.07, "relaxation_energies_eV": [2.29, 4.18], "barriers_eV": {"electron": 0.08, "hole": 0.04}}, "HSE06_in_288_sites_at_one_k_point": {"note": "A relaxation energy is a rough one, from an extended curve.", "level_above_valence_band_eV": 1.97, "distance_u½Å": 5.17, "relaxation_energies_eV": [2.33, 4.2], "barriers_eV": {"electron": 0.08, "hole": 0.06}}}, "host_crystal": {"primitive_cell_Å": ["5.1534 0.0000 -0.0098", "0.0000 5.2249 0.0000", "-0.8617 0.0000 5.2606"], "supercell_matrix": [[-1, -2, -1], [1, -2, 1], [-2, 1, 1]], "nearest_image_Å": 12.5, "means_over_directions_in_r²SCAN": {"optical_permittivity": 4.86, "static_permittivity": 20.1, "mean_longitudinal_optical_phonon_meV": 87}, "masses_of_one_band_and_valley_in_HSE06": {"electron": {"density_of_states": 3.1, "harmonic_mean": 1.4}, "hole": {"density_of_states": 3.3, "harmonic_mean": 2.6}}}, "notes_on_the_results": {"notes_with_values_in_HSE06_unless_they_name_another_method": ["At the other charge's structure v_Zr(0) has a lower electronic state than the one whose values are given: by 0.69 eV in HSE06 (net spin 2 μB), 0.89 eV in DD-r²SCAN (net spin 2 μB), 0.83 eV in HISS (net spin 2 μB) and 0.51 eV in r²SCAN (net spin 2 μB).", "When the lowest v_Zr(0) was given an electron, it relaxed to a state 0.25 eV above the lowest v_Zr(-1).", "In HSE06, DD-r²SCAN, HISS and r²SCAN an atom moves by over 0.6 Å, so one straight vibration describes the change only roughly."]}, "run_times": ["HSE06 relaxation and search for lower electronic states in our DFT code, 3 runs (143 atoms): 26 to 43 s each on one H200.", "HSE06 relaxation and search for lower electronic states in our DFT code (143 atoms): 29 s on one H100.", "HSE06 in our DFT code: both charges' relaxations, the points of both curves, and the searches for lower electronic states, 3 runs (71 to 287 atoms): 161 to 864 s each on one H200.", "HSE06 relaxation of the perfect supercell, and band edges in the primitive cell, in our DFT code, 3 runs (72 to 288 atoms): 16 to 21 s each on one H200.", "HSE06 electron–phonon couplings with the band edges in our DFT code (143 atoms): 54 s on one H200.", "DD-r²SCAN in our DFT code: both charges' relaxations, the points of both curves, and the searches for lower electronic states (143 atoms): 304 s on one H200.", "DD-r²SCAN relaxation of the perfect supercell, and band edges in the primitive cell, in our DFT code (144 atoms): 24 s on one H200.", "HISS in our DFT code: both charges' relaxations, the points of both curves, and the searches for lower electronic states (143 atoms): 361 s on one H200.", "HISS relaxation of the perfect supercell, and band edges in the primitive cell, in our DFT code (144 atoms): 33 s on one H200.", "r²SCAN in our DFT code: both charges' relaxations, the points of both curves, and the searches for lower electronic states (143 atoms): 543 s on 32 vCPUs (AMD EPYC).", "r²SCAN relaxation of the perfect supercell, and band edges in the primitive cell, in our DFT code (144 atoms): 12 s on 32 vCPUs (AMD EPYC).", "two points in the RPA on HSE06's orbitals in our DFT code, in the small cell, 2 runs (71 atoms): 118 to 180 s each on one H200."]}